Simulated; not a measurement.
{"formula": "BaSrTi2O6", "space_group": "P4/mmm", "property": "infrared spectrum", "method": {"name": "r²SCAN, from the harmonic vibrations at Γ and the Born charges", "program": "our DFT code", "known_error": "In our tests of r²SCAN on 200 measured infrared and Raman lines of 41 crystals, half of the frequencies were within 1.6% and nine in ten within 7%, soft ones worst, but no intensity was compared with a measurement."}, "notes": ["By symmetry, the optical modes are 2A1g + B1g + 3Eg, seen in Raman spectra alone; 5A2u + 6Eu, seen in infrared spectra alone; and B2u, seen in neither.", "The lines are at their harmonic, transverse frequencies, and a negative one is imaginary. Stability away from Γ wasn't calculated. Intensities are areas, averaged over directions and for a mole of the formula as it's written. A relative one has the largest as 100, and is null where symmetry forbids the line. Brackets give the direction of the field that is absorbed. Only the main shares of the kinetic energy are given. A line with no motion named may still stretch bonds.", "The remaining notes are on the crystal's structure and ground state.", "The gap in r²SCAN is typically 20 to 30% too narrow, by our tests."], "caution": "Some of these results are doubtful; see the notes after them.", "structure": {"cell": {"a": 3.951, "c": 7.899}, "sites": [["Ba", "1a", 0, 0, 0], ["Sr", "1b", 0, 0, 0.5], ["Ti", "2h", 0.5, 0.5, 0.2551], ["O", "1c", 0.5, 0.5, 0], ["O", "1d", 0.5, 0.5, 0.5], ["O", "4i", 0, 0.5, 0.2583]], "relaxed_in": "r²SCAN", "starting_structure": "a calculated one from the Alexandria database"}, "values": {"infrared_active_lines": 11, "strongest_line_cm-1": null, "as_calculated_for_the_unstable_structure": {"strongest_line_cm-1": null, "its_intensity_km_per_mol": null, "total_intensity_km_per_mol": 21614, "highest_polar_longitudinal_frequency_cm-1": 778, "lines": [{"frequency_cm-1": -165, "symmetry": "A2u (∥ c)", "relative_intensity": 50, "raman_active": false, "kinetic_energy": "O 57%, Ti 42%", "motion": "stretches Ti–O"}, {"frequency_cm-1": -163, "symmetry": "Eu (⊥ c)", "relative_intensity": 100, "raman_active": false, "kinetic_energy": "O 58%, Ti 42%", "motion": "stretches Ti–O"}, {"frequency_cm-1": -106, "symmetry": "Eg", "relative_intensity": null, "raman_active": true, "kinetic_energy": "Ti 79%, O 21%", "motion": "stretches Ti–O"}, {"frequency_cm-1": 110, "symmetry": "Eu (⊥ c)", "relative_intensity": 0, "raman_active": false, "kinetic_energy": "Sr 64%, Ba 35%"}, {"frequency_cm-1": 163, "symmetry": "A2u (∥ c)", "relative_intensity": 0, "raman_active": false, "kinetic_energy": "Sr 72%, Ba 25%"}, {"frequency_cm-1": 167, "symmetry": "Eu (⊥ c)", "relative_intensity": 0, "raman_active": false, "kinetic_energy": "Ti 33%, Ba 32%, O 21%"}, {"frequency_cm-1": 168, "symmetry": "A2u (∥ c)", "relative_intensity": 0, "raman_active": false, "kinetic_energy": "Ba 42%, Ti 29%, O 23%"}, {"frequency_cm-1": 191, "symmetry": "Eg", "relative_intensity": null, "raman_active": true, "kinetic_energy": "O 81%, Ti 19%"}, {"frequency_cm-1": 273, "symmetry": "Eu (⊥ c)", "relative_intensity": 0, "raman_active": false, "kinetic_energy": "O 100%"}, {"frequency_cm-1": 277, "symmetry": "B2u", "relative_intensity": null, "raman_active": false, "kinetic_energy": "O 100%"}, {"frequency_cm-1": 280, "symmetry": "A1g", "relative_intensity": null, "raman_active": true, "kinetic_energy": "O 52%, Ti 48%"}, {"frequency_cm-1": 315, "symmetry": "B1g", "relative_intensity": null, "raman_active": true, "kinetic_energy": "O 100%"}, {"frequency_cm-1": 341, "symmetry": "Eu (⊥ c)", "relative_intensity": 0, "raman_active": false, "kinetic_energy": "O 100%"}, {"frequency_cm-1": 465, "symmetry": "Eg", "relative_intensity": null, "raman_active": true, "kinetic_energy": "O 98%", "motion": "stretches Ti–O"}, {"frequency_cm-1": 489, "symmetry": "A2u (∥ c)", "relative_intensity": 2, "raman_active": false, "kinetic_energy": "O 97%", "motion": "stretches Ti–O"}, {"frequency_cm-1": 501, "symmetry": "Eu (⊥ c)", "relative_intensity": 7, "raman_active": false, "kinetic_energy": "O 98%", "motion": "stretches Ti–O"}, {"frequency_cm-1": 543, "symmetry": "A1g", "relative_intensity": null, "raman_active": true, "kinetic_energy": "Ti 52%, O 48%"}, {"frequency_cm-1": 721, "symmetry": "A2u (∥ c)", "relative_intensity": 2, "raman_active": false, "kinetic_energy": "O 99%", "motion": "stretches Ti–O"}]}}, "ground_state": {"method": "r²SCAN", "program": "our DFT code", "energy_above_hull_meV_per_atom": 5, "magnetic_order": "none"}, "repeats": [{"of": "the infrared spectrum", "report": ["Where the record gives no value, any figure that this repeat has for it isn't a value either.", "The force constants were calculated again, by displacements in VASP with r²SCAN, on the first calculation's structure, with no atom relaxed again. The highest mode lies at 716 cm⁻¹. The lowest lies at 177i."]}], "notes_on_the_results": {"notes": ["The mode at 163i cm⁻¹ would give the strongest line if its frequency were real. No line or strength counts as a value, since the structure is unstable.", "The Born charges, as means over directions and each element's atoms, are 2.74 for Ba, 2.52 for Sr, 7.17 for Ti and −3.27 for O.", "An imaginary frequency means that in r²SCAN the crystal would distort along that vibration. Moving the atoms along the vibration at 165i cm⁻¹ would lower the space group to P4mm."]}, "run_times": {"this_property": ["Our DFT code, r²SCAN DFPT Γ-point phonons, permittivity and Born charges with their ground state (10 atoms, 128 k-points, 128-point k-mesh for the density and further k-points of its own for the field's response): 18 s on 16 vCPUs (AMD EPYC)."]}}